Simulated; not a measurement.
{"series": "Knocking Al, kicked with any ligands of its own, off bare Al(111), along the normal, after a modification (18 in the cell, or 21.8 per nm²)", "what_changes": "the modifier, and with it the site", "about": "These values are gathered from the members' own records, and the series may have further members that aren't given here. A pair of members is compared in the methods that have both. The methods disagree on it if two put it in opposite orders, each by more than any stated margin, and it's otherwise too close to tell if one is within that margin. Signs are counted likewise. A percentage is null where the mean size is within the margin. Agreement between methods doesn't show that they're right.", "quantities": [{"quantity": "the least kick that takes it off, in eV", "methods_and_checks": ["Molecular dynamics in r²SCAN in VASP, on few k-points, with each threshold found to within 3%. Where surfaces are compared, each has one site, chosen for its few bonds to the host, and beside a foreign atom if any is. It needn't be the easiest site. A group's atoms all get the same velocity, and the threshold for a recoil of just one of them could be quite different. A sample was searched again in other functionals. Three thresholds in r²SCAN were checked against electron-beam damage. A threshold's largest part is the energy to free an atom, which was checked by 24 elements' cohesive energies, without zero-point or spin–orbit terms. In r²SCAN those are a mean of 0.36 eV (6%) off, and the differences between elements 0.51 eV (25%), of which 94% have the right sign. The three thresholds meet the marks that were set beforehand, but those differences miss theirs, of 20%, so a comparison between elemental solids is rough."], "members": [{"member": "added F: Al from atom 59, with 9 bonds to Al and F", "note": "It probably has to squeeze past another atom. Its own record lists doubts.", "r²SCAN": 14.0}, {"member": "added H: Al from atom 36, with 6 bonds to H", "note": "AlH₃ leaves.", "r²SCAN": 6.73}]}, {"quantity": "the frozen removal energy, in eV", "methods_and_checks": ["In VASP, on few k-points. The energy to take the kicked atoms far away with every atom frozen, theirs and the slab's, as single points on the r²SCAN structure. The slab and the free atoms are each neutral, and each the lowest that a few starting spins led to. The other methods start from r²SCAN's electronic states, and only rVV10 has long-range dispersion. Nothing relaxes, so it's more than a desorption energy. It can't be measured."], "members": [{"member": "added F: Al from atom 59, with 9 bonds to Al and F", "note": "Its own record lists doubts.", "r²SCAN": 15.22, "r²SCAN+rVV10": 15.4, "PBEsol": 14.53, "RPBE": 12.96}, {"member": "added H: Al from atom 36, with 6 bonds to H", "r²SCAN": 7.58, "r²SCAN+rVV10": 7.71, "PBEsol": 7.35, "RPBE": 6.63}], "agreement": {"margin": 0.1, "all methods": {"on_each_member's_sign": {"agree": 2, "disagree": 0}, "on_each_pair's_order": {"agree": 1, "disagree": 0}}, "r²SCAN+rVV10 against r²SCAN": {"on_each_member's_sign": {"agree": 2, "disagree": 0}, "on_each_pair's_order": {"agree": 1, "disagree": 0}, "mean_difference": 0.155, "mean_absolute_difference_as_percent_of_the_mean_size": 1.4, "mean_absolute_difference_in_changes_between_members_as_percent_of_their_mean_size": 0.7}, "PBEsol against r²SCAN": {"on_each_member's_sign": {"agree": 2, "disagree": 0}, "on_each_pair's_order": {"agree": 1, "disagree": 0}, "mean_difference": -0.46, "mean_absolute_difference_as_percent_of_the_mean_size": 4.0, "mean_absolute_difference_in_changes_between_members_as_percent_of_their_mean_size": 6.0}, "RPBE against r²SCAN": {"on_each_member's_sign": {"agree": 2, "disagree": 0}, "on_each_pair's_order": {"agree": 1, "disagree": 0}, "mean_difference": -1.6, "mean_absolute_difference_as_percent_of_the_mean_size": 14.1, "mean_absolute_difference_in_changes_between_members_as_percent_of_their_mean_size": 17.1}}}]}